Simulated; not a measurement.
{"formula": "Mg2CoRuSb2", "space_group": "Ibam", "property": "electric field gradients and quadrupole couplings", "method": {"name": "r²SCAN", "program": "dft", "known_error": "In our tests on 74 crystals, none a known magnet or with a U, 83 quadrupole couplings lay typically 10% from the measured ones, but small ones can be far off, and in four salts with nearly degenerate d orbitals Fe's Mössbauer splittings were mostly 1.6 to 3 times too large."}, "notes": ["The gradients are for atoms at rest. Vzz is the tensor's principal value of largest size. A coupling is the size of eQVzz/h, for the isotope's tabulated quadrupole moment Q (Stone, IAEA, INDC(NDS)-0833, 2021).", "Spin–orbit coupling is left out, which can move the gradients at and beside Sb. In our tests it moved some heavy elements' by next to nothing, and Bi's in Bi₂Se₃ by over half.", "The gradients are those of the magnetic state, whose order, uneven filling of the orbitals or slight distortion can give a site a gradient or an asymmetry that the structure's symmetry forbids. Where it makes a site's atoms differ, the largest is given. An NQR line leaves out the hyperfine field of that order, which would split it.", "The remaining notes are on the crystal's structure and ground state.", "r²SCAN puts the magnetic metals Cr, Fe and Co too low in energy beside many of their compounds, so one that has been made can seem unstable, most of all where that element is among its competing phases.", "r²SCAN can give a metal moments that are too large, or that the real one lacks, and can choose the wrong order."], "caution": "Some of these results are doubtful; see the notes after them.", "values": {"sites": {"Mg": {"Vzz_1e21_V_per_m2": -0.68, "asymmetry": 0.01, "isotope": "25Mg", "quadrupole_coupling_size_MHz": 3.27, "highest_NQR_line_MHz": 0.98}, "Co": {"Vzz_1e21_V_per_m2": -2.97, "asymmetry": 0.08, "isotope": "59Co", "quadrupole_coupling_size_MHz": 30.2, "highest_NQR_line_MHz": 6.47}, "Ru": {"Vzz_1e21_V_per_m2": 1.64, "asymmetry": 0.68, "isotope": "101Ru", "quadrupole_coupling_size_MHz": 18.2, "highest_NQR_line_MHz": 5.09}, "Sb": {"Vzz_1e21_V_per_m2": -13.4, "asymmetry": 0.08, "Vzz_axis": "along b", "isotope": "121Sb", "quadrupole_coupling_size_MHz": 176, "highest_NQR_line_MHz": 52.7}}}, "structure": {"cell": {"a": 5.987, "b": 12.379, "c": 6.104}, "sites": [["Mg", "8j", 0.2491, 0.3601, 0], ["Co", "4a", 0, 0, 0.25], ["Ru", "4b", 0.5, 0, 0.25], ["Sb", "8j", 0.2397, 0.1239, 0]], "relaxed_in": "r²SCAN", "starting_structure": "a calculated one from the Alexandria database"}, "ground_state": {"method": "r²SCAN", "program": "dft", "energy_above_hull_meV_per_atom": 73, "magnetic_order": "antiferromagnetic", "kind_of_order_is_decided_in_this_method": false}, "notes_on_the_results": {"notes": ["Among the atoms of Sb, Vzz lies along 2 different directions.", "By Löwdin's projections, Sb's p orbital along the axis of Vzz holds 1.46 electrons, and the two across it 1.30 each on average. These counts move charge from anions to cations, so they compare only between sites with like neighbours, and to about 0.03 electron. In our tests an imbalance of under 0.2 electron followed the gradient poorly.", "At Mg, Co and Ru, a coarser mesh of k-points may change the gradient by up to a quarter, or by 0.04 × 10²¹ V/m² where it is small.", "The remaining notes are on the crystal's structure and ground state.", "The magnetic order is undecided, since the lowest states are too close to rank with confidence."]}, "run_times": {"this_property": ["r²SCAN single point with electric field gradients, 2 runs (24 atoms, spin-polarised): 98 s (240 k-points) and 4.9 min (480 k-points) on 16 vCPUs (AMD EPYC).", "r²SCAN single point (24 atoms, 240 k-points, spin-polarised): 2.0 min on 16 vCPUs (AMD EPYC).", "Together these used 2.3 vCPU-hours."]}}